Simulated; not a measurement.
{"series": "Al(C2H5)2F*, on the clean faces of conductors", "what_changes": "the face", "about": "These values are gathered from the members' own records, and the series may have further members that aren't given here. A pair of members is compared in the methods that have both. The methods disagree on it if two put it in opposite orders, each by more than any stated margin, and it's otherwise too close to tell if one is within that margin. Signs are counted likewise. A percentage is null where the mean size is within the margin. Agreement between methods doesn't show that they're right.", "quantities": [{"quantity": "the energy of Al(C2H5)2F(g) → Al(C2H5)2F*, in eV", "methods_and_checks": ["Plane-wave PAW DFT. rev-vdW-DF2 made the structures and vibrations, from starts that learned potentials proposed, and r²SCAN+rVV10, optB88-vdW and RPBE are single points on those structures. optB88-vdW is close kin to rev-vdW-DF2, so their agreement shows little, and RPBE has no dispersion, so it binds large fragments too weakly. A star marks what is adsorbed. Each fragment is alone in its cell on a clean face, where a film that grows is crowded and rough. Energies are electronic, with no zero-point energy unless they say so. Against 9 binding energies of H, O and small molecules on Ru, Rh and Ir, derived from measurements, the mean absolute error was 0.33 eV (29% of the mean size) in rev-vdW-DF2, 0.49 (43%) in r²SCAN+rVV10, 0.33 (29%) in optB88-vdW and 0.29 (25%) in RPBE. In rev-vdW-DF2, all of them were too strong. RPBE's error is mostly that of NH₃ and two alkanes, which it binds too weakly or not at all. In rev-vdW-DF2, 7 differences between them of over 0.2 eV (0.61 on average) were 25% off, and 100% had the right sign. So rev-vdW-DF2 missed our pass mark (0.2 eV and 25%, with differences under 50% off and 85% right in sign). Trends between faces are barely tested. No measured case had a halogen, a precursor or a large ligand, or was on Mo or a compound. In all 26 whole reactions that were checked against tabulated enthalpies (of metal halides, carbonyls and RuO₄), all four methods put the way from the gaseous precursor to the film too far uphill, by a mean 1.6 to 1.9 eV a molecule (47% to 57% of the mean size). Their spread doesn't show this error, and how it's shared among the steps is unknown."], "members": [{"member": "Al₃Ta(110)", "rev-vdW-DF2": -1.74, "r²SCAN+rVV10": -2.01, "optB88-vdW": -1.74, "RPBE": -0.67}, {"member": "Al₃Ti(110)", "note": "In DFT 4 of its 5 starts didn't stay whole, and the lowest of those became Al(C2H5)F* + C2H5*, so this minimum may be a high and short-lived one, whose energy is no guide to how strongly the face binds it.", "rev-vdW-DF2": -1.39, "r²SCAN+rVV10": -1.54, "optB88-vdW": -1.43, "RPBE": -0.41}, {"member": "CoAl(110)", "note": "In DFT 1 of its 5 starts didn't stay whole, and the lowest of those became Al(C2H5)F* + C2H5*, so this minimum may be a high and short-lived one, whose energy is no guide to how strongly the face binds it.", "rev-vdW-DF2": -1.81, "r²SCAN+rVV10": -2.1, "optB88-vdW": -1.8, "RPBE": -0.54}, {"member": "D0₂₃-ZrAl₃(110)", "note": "In DFT 2 of its 5 starts didn't stay whole, and the lowest of those became Al(C2H5)F* + C2H5*, so this minimum may be a high and short-lived one, whose energy is no guide to how strongly the face binds it.", "rev-vdW-DF2": -1.69, "r²SCAN+rVV10": -1.95, "optB88-vdW": -1.69, "RPBE": -0.71}, {"member": "IrAl(110)", "rev-vdW-DF2": -2.26, "r²SCAN+rVV10": -2.64, "optB88-vdW": -2.24, "RPBE": -0.97}, {"member": "NiAl(100)", "note": "In DFT 4 of its 5 starts didn't stay whole, and the lowest of those became Al(C2H5)F* + C2H5*, so this minimum may be a high and short-lived one, whose energy is no guide to how strongly the face binds it.", "rev-vdW-DF2": -2.12, "r²SCAN+rVV10": -2.43, "optB88-vdW": -2.16, "RPBE": -1.09}, {"member": "NiAl(110)", "rev-vdW-DF2": -1.48, "r²SCAN+rVV10": -1.67, "optB88-vdW": -1.58, "RPBE": -0.42}, {"member": "Ni₂Al₃(10-11)", "rev-vdW-DF2": -1.89, "r²SCAN+rVV10": -2.05, "optB88-vdW": -2.01, "RPBE": -1.03}, {"member": "RhAl(110)", "rev-vdW-DF2": -1.9, "r²SCAN+rVV10": -2.22, "optB88-vdW": -1.9, "RPBE": -0.65}, {"member": "RuAl(100)", "rev-vdW-DF2": -2.08, "r²SCAN+rVV10": -2.36, "optB88-vdW": -2.13, "RPBE": -1.01}, {"member": "RuAl(110)", "rev-vdW-DF2": -2.05, "r²SCAN+rVV10": -2.36, "optB88-vdW": -2.01, "RPBE": -0.64}, {"member": "γ-TiAl(110)", "rev-vdW-DF2": -1.59, "r²SCAN+rVV10": -1.86, "optB88-vdW": -1.61, "RPBE": -0.61}], "agreement": {"margin": 0.05, "all methods but RPBE": {"on_each_member's_sign": {"agree": 12, "disagree": 0}, "on_each_pair's_order": {"agree": 58, "disagree": 1, "too_close_to_tell": 7}}, "all methods": {"on_each_member's_sign": {"agree": 12, "disagree": 0}, "on_each_pair's_order": {"agree": 43, "disagree": 9, "too_close_to_tell": 14}}, "r²SCAN+rVV10 against rev-vdW-DF2": {"on_each_member's_sign": {"agree": 12, "disagree": 0}, "on_each_pair's_order": {"agree": 60, "disagree": 0, "too_close_to_tell": 6}, "mean_difference": -0.266, "mean_absolute_difference_as_percent_of_the_mean_size": 14.5, "mean_absolute_difference_in_changes_between_members_as_percent_of_their_mean_size": 24.3}, "optB88-vdW against rev-vdW-DF2": {"on_each_member's_sign": {"agree": 12, "disagree": 0}, "on_each_pair's_order": {"agree": 60, "disagree": 0, "too_close_to_tell": 6}, "mean_difference": -0.025, "mean_absolute_difference_as_percent_of_the_mean_size": 2.0, "mean_absolute_difference_in_changes_between_members_as_percent_of_their_mean_size": 17.0}, "RPBE against rev-vdW-DF2": {"on_each_member's_sign": {"agree": 12, "disagree": 0}, "on_each_pair's_order": {"agree": 46, "disagree": 8, "too_close_to_tell": 12}, "mean_difference": 1.1, "mean_absolute_difference_as_percent_of_the_mean_size": 60.2, "mean_absolute_difference_in_changes_between_members_as_percent_of_their_mean_size": 58.5}}}]}